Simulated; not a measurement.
{"formula": "Sr2Pd3In6", "space_group": "P-62m", "property": "electric field gradients and quadrupole couplings", "method": {"name": "r²SCAN", "program": "our DFT code", "known_error": "In our tests on 74 crystals, 83 quadrupole couplings of various elements lay typically 10% from the measured ones, and within 25% four times in five, though small ones can be far off."}, "notes": ["The gradients are for atoms at rest. Vzz is the tensor's principal value of largest size. A coupling is the size of eQVzz/h, for the isotope's tabulated quadrupole moment Q (Stone, IAEA, INDC(NDS)-0833, 2021). A site's number counts its element's sites in the structure's order.", "Spin–orbit coupling is left out, which can move the gradients at and beside In. In our tests it moved some heavy elements' by next to nothing, and Bi's in Bi₂Se₃ by over half.", "The gradient at Pd is what is left of large parts that cancel. In our repeats of gradients over 0.3 × 10²¹ V/m² that passed our other checks, our DFT code's and VASP's sizes differed by over a quarter at 3 of 36 sites of Pd and 12 of 55 of Pt."], "caution": "Some of these results are doubtful; see the notes after them.", "structure": {"cell": {"a": 8.272, "c": 4.626}, "sites": [["Sr", "2c", "1/3", "2/3", 0], ["Pd", "3g", 0.3705, 0, 0.5], ["In", "3f", 0.2064, 0, 0], ["In", "3g", 0.6965, 0, 0.5]], "relaxed_in": "r²SCAN", "starting_structure": "a calculated one from the Alexandria database"}, "values": {"sites": {"Sr": {"Vzz_1e21_V_per_m2": -0.79, "asymmetry": 0.0, "isotope": "87Sr", "quadrupole_coupling_size_MHz": 5.82, "highest_NQR_line_MHz": 0.97}, "Pd": {"Vzz_1e21_V_per_m2": 4.88, "asymmetry": 0.12, "isotope": "105Pd", "quadrupole_coupling_size_MHz": 77.8, "highest_NQR_line_MHz": 23.3}, "In1": {"Vzz_1e21_V_per_m2": 8.66, "asymmetry": 0.03, "Vzz_axis": "at right angles to c", "isotope": "115In", "quadrupole_coupling_size_MHz": 162, "highest_NQR_line_MHz": 26.9}, "In2": {"Vzz_1e21_V_per_m2": 9.27, "asymmetry": 0.45, "Vzz_axis": "along c", "isotope": "115In", "quadrupole_coupling_size_MHz": 173, "highest_NQR_line_MHz": 28.3}}}, "ground_state": {"method": "r²SCAN", "program": "our DFT code", "energy_above_hull_meV_per_atom": 61, "magnetic_order": "none"}, "notes_on_the_results": {"notes": ["By Löwdin's projections, In1's p orbital along the axis of Vzz holds 0.67 electrons, and the two across it 0.73 each on average; In2's p orbital along the axis of Vzz holds 0.58 electrons, and the two across it 0.68 each on average. These counts move charge from anions to cations, so they compare only between sites with like neighbours, and to about 0.03 electron. In our tests an imbalance of under 0.2 electron followed the gradient poorly.", "At Sr and Pd, a coarser mesh of k-points may change the gradient by up to a quarter, or by 0.04 × 10²¹ V/m² where it is small."]}, "run_times": {"this_property": ["Our DFT code, r²SCAN single point with electric field gradients (11 atoms, 896 k-points): 16 s on 16 vCPUs (AMD EPYC).", "Our DFT code, r²SCAN single point with electric field gradients (11 atoms, 396 k-points): 37 s on 4 vCPUs (AMD EPYC).", "Our DFT code, r²SCAN single point (11 atoms, 396 k-points): 44 s on 4 vCPUs (AMD EPYC).", "Together these used 9.7 vCPU-minutes."]}}